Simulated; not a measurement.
{"property": "formation energy and charge levels of a defect in a 2D semiconductor or insulator", "host": "monolayer HfS₂ (1T)", "formula": "HfS2", "defect": "Mo on a site of S", "symbol": "Mo_S", "series": ["Atoms on a site of S, in monolayer HfS₂, with what is put in changing", "Monolayers with Mo on the site of an anion, with the host changing"], "method": "Plane-wave PAW DFT in our DFT code, on a free-standing monolayer that repeats only in its plane, with no symmetry and no vibrations. r²SCAN+rVV10 made 111 rough relaxations in a cell of 36 sites at one k-point, from different sites, remade bonds, random moves and net spins, and from the lowest neutral shapes among 120 relaxations in a learned potential. The search had no starts from the learned potential PET-MAD. In 3,051 other cases its starts gave a neutral form over 0.1 eV (4% of a typical gap) below the other first starts' in 1.0%, and such a form of another defect in 2.4%. That test covered only neutral states. r²SCAN+rVV10 relaxed the lowest few at each charge in the main cell of 108 sites at Γ, and HSE06, which has no dispersion here, relaxed the lowest few of those, and each charge's shape at the next. r²SCAN+rVV10 also tried HSE06's lowest. rev-vdW-DF2 relaxed only r²SCAN+rVV10's lowest, or failing that HSE06's. Each of these three functionals has its own lattice, which is held. Forces were brought under 0.025 eV/Å. The charges from −2 to +2 were tried. The screened hybrid is a single point on HSE06's structure. It is r²SCAN with a share of exact exchange that follows the sheet's calculated screening, from 10% at short range to 100% at long range. Spin–orbit coupling is only in the values that name it, which are single points with any moment along the normal. Each listed charge's lowest state in the main cell was tested by our DFT code's search for lower electronic states. A charged cell is corrected to a lone defect by our own form of the dielectric-slab correction (after Komsa and others, Phys. Rev. X 4, 031044), with r²SCAN+rVV10's static polarisabilities and the far atoms' potentials.", "lab_check_and_known_error": "This kind missed its lab check for levels, sites and ionisation energies, and passed it for the type of doping. The levels were measured by tunnelling in Mo and W dichalcogenides on substrates, while these sheets are free, and are themselves uncertain by 0.1 to 0.35 eV. With spin–orbit shifts added, HSE06's one-electron levels missed 21 measured depths by 0.30 eV on average (14% of the gap, against a mark of 10%), mostly by being shallower, and ordered 87% of clearly different pairs rightly. Its charge transition levels missed 12 by 0.29 eV (15%), the screened hybrid's by 0.27 (14%), and both ordered only 55% rightly. HSE06 had the measured type of doping in 24 of 26 cases, and the site, shape or spin in 10 of 14, some of them measured on thicker crystals, and two hosts' ionisation energies missed by 3% on average. Before doubtful measurements were set aside those were 25 of 29, 10 of 15 and, for three hosts, 6%. No formation energy was checked against a measurement. In r²SCAN+rVV10, and mostly in Mo and W dichalcogenides, a cell about twice as large moved formation energies and levels by 0.02 eV on average (under 1% of the mean energy or gap), though a shallow carrier's can move by 0.2. In that functional VASP repeated 49 formation energies to 0.02 eV on average (0.7% of their mean size), and 99 levels to under 0.01 eV (0.3% of the gap). In 59 cases from across this kind, a search with three times the starts found an HSE06 state that was over 0.1 eV lower (4% of a typical gap) at 10 of 195 charges, by up to 0.85 eV, though at none in a Mo or W dichalcogenide.", "definitions": "A defect counts as named while its guests stay near their sites and no other atom leaves its own by most of a bond. Other defects of the same atoms, such as swaps, weren't searched in full. Charge transition levels are thermodynamic, between the lowest shapes and spins found at each charge, and include the weakly screened energy of charging a sheet in vacuum. Of the band gaps, only the screened hybrid's and G₀W₀'s have that energy too, so a level just beyond another method's edge (a negative depth) can be inside a free sheet's gap. The screened hybrid's depths can be a few tenths of an eV too large, as its gap is mostly wider than G₀W₀'s and lacks spin–orbit coupling. A substrate or a dielectric would narrow the gap, and make donors and acceptors shallower. A carrier spreads over the cell if its mean weight on the outer half of the atoms is over 60% of that on all. A charge that is only such a carrier isn't counted, and a method that doesn't hold a charge has no value for its levels. A defect that is positive at mid-gap acts as a donor, and one that is negative as an acceptor, while a neutral one may still be a deep trap. There two charges are given where a level lies within 0.1 eV, and a neutral defect's spread carrier counts as given up. The screening length is 2π times the in-plane polarisability. One-electron levels are Kohn–Sham eigenvalues above that method's valence band, aligned by the far atoms with no charge correction. They're among the ten bands on either side of the last filled one, less those that spread over the cell. Without spin or spin–orbit coupling each holds two electrons. HSE06's solid reservoirs have r²SCAN+rVV10's cells, which are scaled to its own minimum unless they hold layers, chains or molecules. In a limit that is rich in one of the host's elements, the monolayer sets the other's, and no further compound is considered. A method in which the monolayer is unstable against its elements has no such limits. Heights count from the bent sheet, and nearest atoms are in Å from the defect's middle, with z along the normal. Moments are Hirshfeld's. A small v is a vacancy.", "notes": ["Mo_S(-2) has another spin within 0.05 eV in HSE06, so its spin is undecided.", "The charge +3 wasn't tried, and may be stable too.", "In the screened hybrid the charge -2 is stable over less than 0.15 eV, which is within the method's error."], "host_values": {"lattice_constants_Å": {"HSE06": [3.649], "r²SCAN+rVV10": [3.633], "rev-vdW-DF2": [3.629]}, "bonds_in_HSE06_Å": {"Hf–S": [2.55]}, "band_gap_eV": {"HSE06": 2.18, "screened hybrid": 3.05, "r²SCAN+rVV10": 1.63, "rev-vdW-DF2": 1.22, "r²SCAN+rVV10 with spin–orbit coupling": 1.56, "G₀W₀ from r²SCAN, on HSE06's structure": 3.04}, "valence_band_from_the_vacuum_eV": {"HSE06": -7.06, "screened hybrid": -7.5, "r²SCAN+rVV10": -6.71, "rev-vdW-DF2": -6.52, "r²SCAN+rVV10 with spin–orbit coupling": -6.64}, "static_screening_length_in_r²SCAN+rVV10_Å": 101.8, "carriers_trapped_by_the_perfect_sheet": {"about": "In the same cells and methods, the sheet with no defect was searched for a pair of holes or of electrons that traps itself, from joined atoms and broken bonds, and in HSE06 for a single carrier, from a few distortions. A positive depth means that they are lower trapped than in the band, and a negative one that the state is metastable. No barrier to trapping was calculated, and none of this was checked against a measurement.", "states": [{"carriers": "two holes", "structure_in_HSE06": "Of the host's atoms, these have drawn together: S–S from 3.65 to 2.09 Å. Of the host's atoms, these have drawn apart: Hf–S from 2.55 to 3.66 Å (×2). The sheet bends by 0.2 Å across the cell.", "transition": "(+2/0)", "above_the_valence_band_eV": {"HSE06": -0.27, "screened hybrid": 0.06, "r²SCAN+rVV10": -0.7}}]}, "formation_energy_eV_per_formula_unit": {"HSE06": -5.32, "r²SCAN+rVV10": -5.21, "rev-vdW-DF2": -4.72}}, "formation_energy_when_neutral_eV": {"from bcc Mo and α-S": {"HSE06": 6.48, "r²SCAN+rVV10": 6.68, "rev-vdW-DF2": 6.13}, "on the two limits": "They are lower bounds, since a guest's own compounds with the host's elements may form first, which can raise them by several eV.", "Hf-rich, with Mo from bcc Mo": {"HSE06": 3.82, "r²SCAN+rVV10": 4.08, "rev-vdW-DF2": 3.77}, "S-rich, with Mo from bcc Mo": {"HSE06": 6.48, "r²SCAN+rVV10": 6.68, "rev-vdW-DF2": 6.13}}, "charge_with_the_Fermi_level_at_mid_gap": {"HSE06": "+2 or +1", "screened hybrid": "+2 or +1", "r²SCAN+rVV10": "+1", "rev-vdW-DF2": "+1"}, "charges_stable_within_the_gap": {"HSE06": [2, 1, 0], "screened hybrid": [2, 1, 0, -1, -2]}, "charge_transition_levels": [{"transition": "(+2/+1)", "from_the_vacuum_eV": {"HSE06": -6.01, "screened hybrid": -6.04, "r²SCAN+rVV10": -6.06, "rev-vdW-DF2": -6.2, "r²SCAN+rVV10 with spin–orbit coupling": -6.06}, "above_the_valence_band_eV": {"HSE06": 1.04, "screened hybrid": 1.45, "r²SCAN+rVV10": 0.65, "rev-vdW-DF2": 0.32, "r²SCAN+rVV10 with spin–orbit coupling": 0.58}, "below_the_conduction_band_eV": {"HSE06": 1.14, "screened hybrid": 1.6, "r²SCAN+rVV10": 0.98, "rev-vdW-DF2": 0.9, "r²SCAN+rVV10 with spin–orbit coupling": 0.98}}, {"transition": "(+1/0)", "from_the_vacuum_eV": {"HSE06": -5.48, "screened hybrid": -5.53, "r²SCAN+rVV10": -5.61, "rev-vdW-DF2": -5.79, "r²SCAN+rVV10 with spin–orbit coupling": -5.6}, "above_the_valence_band_eV": {"HSE06": 1.58, "screened hybrid": 1.97, "r²SCAN+rVV10": 1.1, "rev-vdW-DF2": 0.73, "r²SCAN+rVV10 with spin–orbit coupling": 1.04}, "below_the_conduction_band_eV": {"HSE06": 0.61, "screened hybrid": 1.09, "r²SCAN+rVV10": 0.53, "rev-vdW-DF2": 0.49, "r²SCAN+rVV10 with spin–orbit coupling": 0.53}}, {"transition": "(0/-1)", "from_the_vacuum_eV": {"HSE06": -4.77, "screened hybrid": -4.79, "r²SCAN+rVV10": -4.93, "r²SCAN+rVV10 with spin–orbit coupling": -4.92}, "above_the_valence_band_eV": {"HSE06": 2.29, "screened hybrid": 2.71, "r²SCAN+rVV10": 1.78, "r²SCAN+rVV10 with spin–orbit coupling": 1.72}, "below_the_conduction_band_eV": {"HSE06": -0.1, "screened hybrid": 0.35, "r²SCAN+rVV10": -0.16, "r²SCAN+rVV10 with spin–orbit coupling": -0.16}}, {"transition": "(-1/-2)", "caution": "Some of these results are doubtful; see the notes after them.", "from_the_vacuum_eV": {"HSE06": -4.33, "screened hybrid": -4.45, "r²SCAN+rVV10": -4.43, "r²SCAN+rVV10 with spin–orbit coupling": -4.42}, "above_the_valence_band_eV": {"HSE06": 2.73, "screened hybrid": 3.04, "r²SCAN+rVV10": 2.28, "r²SCAN+rVV10 with spin–orbit coupling": 2.22}, "below_the_conduction_band_eV": {"HSE06": -0.54, "screened hybrid": 0.01, "r²SCAN+rVV10": -0.65, "r²SCAN+rVV10 with spin–orbit coupling": -0.65}, "notes_on_the_results": {"caution": ["At the charge -2 the carrier is lower when spread over the cell in r²SCAN+rVV10, where a higher state that holds it is counted."]}}], "agreement_of_the_methods": "HSE06, r²SCAN+rVV10 and rev-vdW-DF2 agree on the sign of the formation energy from the elements, and span 0.55 eV, or 8% of the largest. HSE06, screened hybrid, r²SCAN+rVV10 and rev-vdW-DF2 agree on its charge at mid-gap, though a level lies close to there. From the vacuum, the 4 functionals' (+2/+1) levels span 0.19 eV, or 9% of HSE06's gap. From the vacuum, the 4 functionals' (+1/0) levels span 0.31 eV, or 14% of HSE06's gap. From the vacuum, the 3 functionals' (0/-1) levels span 0.16 eV, or 7% of HSE06's gap. From the vacuum, the 3 functionals' (-1/-2) levels span 0.12 eV, or 5% of HSE06's gap.", "states": [{"charge": 2, "method": "HSE06", "net_spin_μB": 2, "structure": "One Hf lies 1.26 Å along the normal and 0.43 Å sideways from a site of Hf, with 4 S at 2.43 (×3) and 2.45 Å, 1 Mo at 2.76 Å and 4 Hf at 3.54, 3.58, 3.95 and 4.05 Å. From it, that site's other neighbours are 1 S at 3.94 Å. One Mo lies 0.95 Å along the normal and 1.20 Å sideways from a site of Hf, with 4 S at 2.40, 2.46, 2.59 and 2.63 Å and 3 Hf at 2.76 and 2.96 (×2) Å. A site of S is empty, and around it Hf–Hf is 3.85 Å, against 3.65 Å in the perfect sheet. Those two sites are 2.54 Å apart. The sheet bends by 0.4 Å across the cell.", "largest_moments_μB": ["Mo 1.27", "Hf 0.14", "Hf 0.14", "S 0.11", "Hf 0.05", "S 0.05"], "Bader_charges_e": ["Hf +2.03", "Mo +0.52"], "one_electron_levels_in_the_gap_eV": {"HSE06": ["0.25: up, filled, 53% on Mo, 39% on S, 8% on Hf", "0.44: up, filled, 44% on S, 39% on Mo, 17% on Hf", "0.76: up, filled, 35% on S, 34% on Mo, 31% on Hf", "0.20: down, filled, 49% on Mo, 26% on S, 25% on Hf", "0.88: down, filled, 40% on Mo, 36% on S, 25% on Hf", "2.11: down, empty, 47% on Hf, 36% on S, 17% on Mo"], "r²SCAN+rVV10 with spin–orbit coupling": ["0.12: filled", "0.24: filled", "0.39: filled", "0.51: filled", "0.72: filled", "1.43: empty"]}, "charge_correction_eV": 2.02, "nearest_atoms": ["Hf -0.48 0.88 -1.54", "Mo -0.31 -0.73 0.69", "S -0.37 1.85 0.68", "S -2.60 -0.65 1.41", "S -2.75 1.64 -1.95", "S 1.69 1.75 -2.23", "S -0.55 -1.56 -1.61", "S -0.36 -3.31 1.21", "Hf 1.45 -2.80 -0.50", "Hf -2.45 -2.62 -0.09", "Hf 3.36 0.55 -0.67", "S 3.08 2.36 1.04", "S 3.13 -3.61 1.13", "Hf 1.43 3.62 -0.37", "S 4.83 -0.56 1.03", "Hf -2.46 3.57 -0.25", "S -0.55 4.58 -1.61", "Hf -4.26 0.41 -0.16", "S 3.20 -1.66 -1.86"], "next_states_found": [{"higher_by_eV": {"HSE06": 0.42}, "net_spin_μB": 4, "structure": "One Hf lies 1.25 Å along the normal and 0.51 Å sideways from a site of Hf, with 4 S at 2.42 (×2) and 2.50 (×2) Å, 1 Mo at 2.69 Å and 4 Hf at 3.50, 3.53, 3.91 and 4.04 Å. From it, that site's other neighbours are 1 S at 4.01 Å. One Mo lies 1.02 Å along the normal and 0.84 Å sideways from a site of Hf, with 3 S at 2.40, 2.45 and 2.52 Å and 4 Hf at 2.69, 3.20, 3.27 and 3.91 Å. A site of S is empty, and around it Hf–Hf is 3.98 Å, against 3.65 Å in the perfect sheet. Those two sites are 2.55 Å apart. The sheet bends by 0.4 Å across the cell."}]}, {"charge": 1, "method": "HSE06", "net_spin_μB": 1, "structure": "One Hf lies 1.23 Å along the normal and 0.37 Å sideways from a site of Hf, with 4 S at 2.43, 2.46 (×2) and 2.48 Å, 1 Mo at 2.67 Å and 5 Hf at 3.54, 3.65, 3.69 and 4.06 (×2) Å. From it, that site's other neighbours are 1 S at 3.92 Å. One Mo lies 0.92 Å along the normal and 1.23 Å sideways from a site of Hf, with 4 S at 2.44, 2.49, 2.63 and 2.66 Å and 4 Hf at 2.67, 2.87, 2.97 and 3.83 Å. A site of S is empty, and around it Hf–Hf is 3.61 Å, against 3.65 Å in the perfect sheet. Those two sites are 2.55 Å apart. The sheet bends by 0.4 Å across the cell.", "largest_moments_μB": ["Mo 0.80", "Hf 0.08", "S 0.08"], "Bader_charges_e": ["Hf +1.96", "Mo +0.31"], "one_electron_levels_in_the_gap_eV": {"HSE06": ["0.49: up, filled, 51% on Mo, 36% on S, 13% on Hf", "0.60: up, filled, 46% on Mo, 35% on S, 19% on Hf", "0.89: up, filled, 37% on Hf, 32% on Mo, 31% on S", "0.22: down, filled, 50% on Mo, 26% on Hf, 23% on S", "0.83: down, filled, 41% on Mo, 34% on S, 26% on Hf", "1.05: down, filled, 38% on Hf, 33% on S, 29% on Mo"], "r²SCAN+rVV10 with spin–orbit coupling": ["0.15: filled", "0.46: filled", "0.51: filled", "0.67 (×2): filled", "0.83: filled"]}, "charge_correction_eV": 0.54, "nearest_atoms": ["Hf -0.41 0.82 -1.50", "Mo -0.29 -0.72 0.67", "S -0.41 1.93 0.69", "S 1.68 1.82 -2.21", "S -2.61 -0.60 1.42", "S -0.65 -1.63 -1.63", "S -2.72 1.62 -1.91", "S -0.37 -3.30 1.20", "Hf 1.42 -2.68 -0.54", "Hf 3.13 0.50 -0.55", "Hf -2.48 -2.60 -0.05", "S 3.01 2.41 1.11", "S 4.76 -0.56 1.09", "S 3.07 -3.59 1.12", "Hf 1.37 3.65 -0.34", "Hf -2.46 3.57 -0.25", "Hf -4.24 0.43 -0.16", "S -0.58 4.65 -1.61"], "next_states_found": [{"higher_by_eV": {"HSE06": 0.28}, "net_spin_μB": 3, "structure": "One Mo lies 0.30 Å outwards and 1.20 Å sideways from a site of S, with 3 S at 2.47, 2.54 and 2.67 Å and 4 Hf at 2.67, 3.09, 3.49 and 3.65 Å. Of the host's atoms, these have drawn apart: Hf–S from 2.55 to 3.46 Å. The sheet bends by 0.4 Å across the cell."}, {"higher_by_eV": {"HSE06": 0.31}, "net_spin_μB": 5, "structure": "One Mo lies 0.64 Å outwards and 0.63 Å sideways from a site of S, with 3 Hf at 2.95 and 3.29 (×2) Å and 2 S at 2.99 Å. The sheet bends by 0.3 Å across the cell."}]}, {"charge": 0, "method": "HSE06", "net_spin_μB": 0, "structure": "One Mo lies 0.44 Å beyond the sheet's outer plane of atoms, bridging two atoms, with 2 S at 2.38 Å and 3 Hf at 2.74 (×2) and 3.07 Å. A site of S is empty, and around it Hf–Hf is 3.37 and 3.72 (×2) Å, against 3.65 Å in the perfect sheet. The sheet bends by 0.3 Å across the cell.", "Bader_charges_e": ["Mo +0.00"], "one_electron_levels_in_the_gap_eV": {"HSE06": ["0.23: filled, 41% on Mo, 32% on S, 27% on Hf", "0.33: filled, 50% on Mo, 27% on S, 23% on Hf", "0.61: filled, 41% on Mo, 35% on S, 24% on Hf", "0.89: filled, 43% on Mo, 34% on S, 23% on Hf"], "r²SCAN+rVV10 with spin–orbit coupling": ["0.12 (×2): filled", "0.28 (×2): filled", "0.47 (×2): filled", "0.75 (×2): filled"]}, "nearest_atoms": ["Mo -0.68 -0.39 1.62", "S -1.03 -2.71 1.24", "S -2.86 0.47 1.24", "Hf 0.56 -1.62 -0.49", "Hf -1.13 1.30 -0.49", "Hf 2.58 1.49 -0.29", "Hf -2.86 -1.65 -0.13", "S -1.11 3.35 1.18", "S 2.34 -2.64 1.18", "S 4.20 0.40 1.30", "S 2.45 3.44 1.30", "S -1.29 -0.75 -1.99", "S 2.55 -0.61 -1.68", "S 0.75 2.51 -1.68"], "next_states_found": [{"higher_by_eV": {"HSE06": 0.2}, "net_spin_μB": 0, "structure": "One Hf lies 1.35 Å along the normal and 0.31 Å sideways from a site of Hf, with 4 S at 2.45 and 2.48 (×3) Å, 1 Mo at 2.61 Å and 6 Hf at 3.60, 3.63, 3.68, 4.03 (×2) and 4.14 Å. From it, that site's other neighbours are 1 S at 4.03 Å. One Mo lies 0.78 Å along the normal and 1.23 Å sideways from a site of Hf, with 4 S at 2.50, 2.52 and 2.63 (×2) Å and 4 Hf at 2.61, 2.79, 2.89 and 3.54 Å. A site of S is empty, and around it Hf–Hf is 3.41 Å, against 3.65 Å in the perfect sheet. Those two sites are 2.55 Å apart. The sheet bends by 0.3 Å across the cell."}, {"higher_by_eV": {"HSE06": 0.39}, "net_spin_μB": 2, "structure": "One Hf lies 1.21 Å along the normal and 0.38 Å sideways from a site of Hf, with 4 S at 2.43, 2.45 and 2.48 (×2) Å, 1 Mo at 2.66 Å and 5 Hf at 3.53, 3.64, 3.68 and 4.06 (×2) Å. From it, that site's other neighbours are 1 S at 3.91 Å. One Mo lies 0.93 Å along the normal and 1.24 Å sideways from a site of Hf, with 4 S at 2.44, 2.49, 2.63 and 2.67 Å and 4 Hf at 2.66, 2.87, 2.97 and 3.84 Å. A site of S is empty, and around it Hf–Hf is 3.61 Å, against 3.65 Å in the perfect sheet. Those two sites are 2.54 Å apart. The sheet bends by 0.3 Å across the cell."}]}, {"charge": -1, "method": "HSE06", "net_spin_μB": 1, "structure": "One Mo lies 0.36 Å beyond the sheet's outer plane of atoms, with 2 S at 2.42 Å and 4 Hf at 2.68 (×2), 3.18 and 3.85 Å. A site of S is empty, and around it Hf–Hf is 3.35 and 3.59 (×2) Å, against 3.65 Å in the perfect sheet. The sheet bends by 0.3 Å across the cell.", "largest_moments_μB": ["Mo 0.27", "Hf 0.13", "Hf 0.06", "Hf 0.06"], "Bader_charges_e": ["Mo -0.10"], "one_electron_levels_in_the_gap_eV": {"HSE06": ["0.20: up, filled, 40% on Mo, 34% on S, 26% on Hf", "0.31: up, filled, 52% on Mo, 25% on S, 23% on Hf", "0.61: up, filled, 42% on Mo, 33% on S, 25% on Hf", "0.78: up, filled, 45% on Mo, 33% on S, 23% on Hf", "1.89: up, filled, 49% on Hf, 35% on S, 16% on Mo", "0.35 (×2): down, filled, 46% on Mo, 27% on S, 26% on Hf", "0.71: down, filled, 38% on Mo, 32% on S, 30% on Hf", "0.96: down, filled, 43% on Mo, 35% on S, 23% on Hf"], "r²SCAN+rVV10 with spin–orbit coupling": ["0.12: filled", "0.22: filled", "0.28: filled", "0.31: filled", "0.48: filled", "0.51: filled", "0.64: filled", "0.83: filled", "1.45: filled"]}, "charge_correction_eV": 0.4, "nearest_atoms": ["Mo 0.00 0.70 1.51", "S -1.79 2.29 1.20", "S 1.79 2.29 1.20", "Hf 0.00 -2.76 -0.19", "Hf -1.68 0.39 -0.57", "Hf 1.68 0.39 -0.56", "Hf 0.00 3.38 -0.22", "S -3.46 -0.62 1.14", "S 3.46 -0.62 1.14", "S -1.79 -3.73 1.33", "S 1.79 -3.73 1.33", "S 0.00 1.60 -2.06", "S 1.82 -1.86 -1.71", "S -1.81 -1.86 -1.71"], "next_states_found": [{"higher_by_eV": {"HSE06": 0.16}, "net_spin_μB": 1, "structure": "One Mo lies 1.22 Å from the sheet's middle plane, in a hollow, with 3 S at 2.48 (×2) and 2.52 Å and 4 Hf at 2.67 (×2), 2.94 and 3.45 Å. A site of S is empty, and around it Hf–Hf is 3.56 (×2) and 4.23 Å, against 3.65 Å in the perfect sheet. The sheet bends by 0.2 Å across the cell."}, {"higher_by_eV": {"HSE06": 0.24}, "net_spin_μB": 3, "structure": "One Mo lies 0.26 Å outwards and 0.85 Å sideways from a site of S, with 3 Hf at 2.55, 2.90 and 2.92 Å and 2 S at 2.69 Å. The sheet bends by 0.3 Å across the cell."}]}, {"charge": -2, "method": "HSE06", "net_spin_μB": 2, "structure": "One Mo lies 0.22 Å outwards and 1.18 Å sideways from a site of S, with 2 S at 2.51 Å and 4 Hf at 2.62 (×2), 3.26 and 3.28 Å. The sheet bends by 0.3 Å across the cell.", "largest_moments_μB": ["Mo 1.01", "Hf 0.34", "Hf 0.09", "Hf 0.09"], "Bader_charges_e": ["Mo -0.32"], "one_electron_levels_in_the_gap_eV": {"HSE06": ["0.28: up, filled, 38% on S, 34% on Hf, 28% on Mo", "0.40: up, filled, 56% on Mo, 25% on Hf, 19% on S", "0.52: up, filled, 52% on Mo, 24% on Hf, 24% on S", "0.81: up, filled, 48% on Mo, 31% on S, 21% on Hf", "1.57: up, filled, 41% on Hf, 31% on S, 28% on Mo", "1.62: up, filled, 37% on Mo, 35% on Hf, 28% on S", "0.57: down, filled, 38% on Hf, 32% on S, 29% on Mo", "0.74: down, filled, 56% on Mo, 29% on Hf, 15% on S", "0.88: down, filled, 44% on Mo, 31% on Hf, 25% on S", "1.34: down, filled, 36% on Mo, 33% on Hf, 31% on S"], "r²SCAN+rVV10 with spin–orbit coupling": ["0.15: filled", "0.37: filled", "0.41 (×2): filled", "0.65 (×2): filled", "0.69: filled", "1.08: filled", "1.19: filled", "1.35: filled"]}, "charge_correction_eV": 1.79, "nearest_atoms": ["Mo 0.00 0.59 1.36", "Hf 0.00 -2.39 0.03", "S -1.79 2.34 1.17", "S 1.79 2.34 1.17", "Hf 1.69 0.48 -0.63", "Hf -1.69 0.48 -0.63", "Hf 0.00 3.45 -0.24", "S 1.83 -3.59 1.39", "S -1.83 -3.59 1.39", "S 3.54 -0.50 1.12", "S -3.54 -0.50 1.12", "S 0.00 1.73 -2.12", "S 1.80 -1.80 -1.69", "S -1.80 -1.80 -1.69"], "next_states_found": [{"higher_by_eV": {"HSE06": 0.02}, "net_spin_μB": 0, "structure": "One Mo lies 0.33 Å outwards and 1.35 Å sideways from a site of S, with 2 S at 2.43 Å and 4 Hf at 2.67 (×2), 3.20 and 3.74 Å. The sheet bends by 0.3 Å across the cell."}, {"higher_by_eV": {"HSE06": 0.04}, "net_spin_μB": 0, "structure": "One Mo lies 0.26 Å outwards and 1.26 Å sideways from a site of S, with 2 S at 2.47 Å and 4 Hf at 2.63 (×2), 3.21 and 3.43 Å. The sheet bends by 0.3 Å across the cell."}]}], "lowest_neutral_shapes_of_the_search": [{"method": "r²SCAN+rVV10, roughly, in the small cell", "above_the_lowest_eV": 0.0, "net_spin_μB": 0, "structure": "One Mo lies 0.49 Å beyond the sheet's outer plane of atoms, bridging two atoms, with 2 S at 2.38 Å and 3 Hf at 2.75, 2.77 and 3.03 Å. A site of S is empty, and around it Hf–Hf is 3.40 and 3.75 (×2) Å, against 3.63 Å in the perfect sheet."}, {"method": "r²SCAN+rVV10, roughly, in the small cell", "above_the_lowest_eV": 0.36, "net_spin_μB": 0, "structure": "One Hf lies 1.27 Å along the normal and 0.32 Å sideways from a site of Hf, with 4 S at 2.43, 2.45, 2.47 and 2.49 Å, 1 Mo at 2.63 Å and 6 Hf at 3.60 (×2), 3.68, 3.98 (×2) and 4.15 Å. From it, that site's other neighbours are 1 S at 4.01 Å. One Mo lies 0.85 Å along the normal and 1.27 Å sideways from a site of Hf, with 4 S at 2.48, 2.52, 2.65 and 2.69 Å and 4 Hf at 2.63, 2.76, 2.89 and 3.58 Å. A site of S is empty, and around it Hf–Hf is 3.41 Å, against 3.63 Å in the perfect sheet. Those two sites are 2.55 Å apart."}, {"method": "r²SCAN+rVV10, roughly, in the small cell", "above_the_lowest_eV": 0.4, "net_spin_μB": 4, "structure": "One Mo lies 0.37 Å outwards and 0.82 Å sideways from a site of S, with 2 S at 2.74 Å and 3 Hf at 2.74 and 3.02 (×2) Å. The sheet bends by 0.2 Å across the cell."}, {"method": "r²SCAN+rVV10, roughly, in the small cell", "above_the_lowest_eV": 0.48, "net_spin_μB": 2, "structure": "One Mo lies 0.33 Å outwards and 1.00 Å sideways from a site of S, with 2 S at 2.52 and 2.58 Å and 3 Hf at 2.56, 2.97 and 3.25 Å. The sheet bends by 0.2 Å across the cell."}], "run_times": ["r²SCAN+rVV10 single point in our DFT code (36 atoms): 14 s on 4 vCPUs (AMD EPYC).", "r²SCAN+rVV10 rough relaxations of the search, up to eight in turn, in our DFT code, 24 runs (36 atoms): 86 to 1,708 s each on 4 vCPUs (AMD EPYC 9755).", "relaxations with a learned potential, and not DFT (36 atoms): 11 s on one shared H100.", "r²SCAN+rVV10 single point in our DFT code, 7 runs (108 atoms): 43 to 212 s each on 16 vCPUs (AMD EPYC, AMD EPYC 9755).", "r²SCAN+rVV10 relaxation in our DFT code, 21 runs (108 atoms): 185 to 876 s each on 16 vCPUs (AMD EPYC 9755, Intel Xeon 6975P-C).", "HSE06 single point in our DFT code (108 atoms): 17 s on one H200.", "HSE06 relaxation in our DFT code, 24 runs (108 atoms): 14 to 53 s each on one H100.", "HSE06 search for a lower electronic state in our DFT code, 6 runs (108 atoms): 37 to 175 s each on one H100.", "r²SCAN+rVV10 search for a lower electronic state in our DFT code, 6 runs (108 atoms): 377 to 1,043 s each on 16 vCPUs (AMD EPYC 9755, Intel Xeon 6975P-C).", "screened hybrid single point in our DFT code (108 atoms): 38 s on one H200.", "screened hybrid single point with a search for a lower electronic state in our DFT code, 5 runs (108 atoms): 50 to 170 s each on one H100.", "rev-vdW-DF2 single point in our DFT code (108 atoms): 30 s on 16 vCPUs (AMD EPYC).", "rev-vdW-DF2 relaxation with a search for a lower electronic state in our DFT code, 5 runs (108 atoms): 98 to 533 s each on 16 vCPUs (AMD EPYC 9755, Intel Xeon 6975P-C).", "r²SCAN+rVV10 spin–orbit single point in our DFT code (108 atoms): 22 s on one H100.", "r²SCAN+rVV10 spin–orbit single point with a search for a lower electronic state in our DFT code, 5 runs (108 atoms): 22 to 75 s each on one H100."]}